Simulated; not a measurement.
{"formula": "BaZn2Ti2O7", "space_group": "Imm2", "property": "elastic stiffness", "method": {"name": "r²SCAN, from the stresses under strains of about 1% with the atoms relaxed, at 0 K", "program": "dft", "known_error": "In our tests of r²SCAN on semiconductors and insulators without moments, the bulk modulus was typically 6% from the measured one (167 crystals), and the shear modulus 4%, mostly too high (57)."}, "notes": ["The constants are the independent ones, in Voigt's notation, with x along a and y in the plane of a and b.", "The first three moduli are a polycrystal's, as Hill's means of Reuss's and Voigt's bounds, and they give the sound speeds and the Debye temperature. The hydrostatic bulk modulus is a single crystal's, in the limit of zero pressure. The minimum conductivity is Cahill's estimate of what vibrations alone would carry in the same solid fully disordered, at high temperature, and isn't the crystal's.", "An elastically stable crystal can still have unstable vibrations.", "The remaining notes are on the crystal's structure and ground state.", "The gap in r²SCAN is typically 20 to 30% too narrow, by our tests."], "caution": "Some of these results are doubtful; see the notes after them.", "values": {"bulk_modulus_GPa": 107, "shear_modulus_GPa": 37.6, "young_modulus_GPa": 101, "poisson_ratio": 0.34, "elastically_stable": true, "elastic_constants_GPa": {"C11": 207, "C12": 161, "C13": 80.0, "C22": 177, "C23": 97.7, "C33": 91.2, "C44": 56.0, "C55": 55.7, "C66": 88.3}, "density_g_per_cm3": 5.21, "hydrostatic_bulk_modulus_GPa": 85.6, "bulk_modulus_bounds_GPa": [85.6, 128], "shear_modulus_bounds_GPa": [26.1, 49.1], "universal_anisotropy_index": 4.9, "bulk_over_shear_modulus": 2.84, "young_moduli_along_x_y_z_GPa": [59.6, 31.6, 36.2], "linear_compressibilities_along_x_y_z_per_TPa": [3.29, -4.38, 12.8], "longitudinal_sound_speed_km_per_s": 5.49, "transverse_sound_speed_km_per_s": 2.69, "mean_sound_speed_km_per_s": 3.02, "debye_temperature_K": 386, "minimum_lattice_thermal_conductivity_W_per_m_K": 1.1}, "structure": {"cell": {"a": 3.765, "b": 16.279, "c": 4.946}, "sites": [["Ba", "2a", 0, 0, 0], ["Zn", "4d", 0, 0.2658, 0.4761], ["Ti", "4d", 0, 0.3856, 0.9916], ["O", "2b", 0, 0.5, 0.8976], ["O", "4d", 0, 0.1189, 0.4083], ["O", "4d", 0, 0.2683, 0.8793], ["O", "4d", 0, 0.3842, 0.352]], "relaxed_in": "r²SCAN", "starting_structure": "a calculated one from the Alexandria database"}, "ground_state": {"method": "r²SCAN", "program": "dft", "energy_above_hull_meV_per_atom": 59, "magnetic_order": "none"}, "notes_on_the_results": {"notes": ["The crystal is so anisotropic that its polycrystal's moduli are only a rough guide."]}, "run_times": {"this_property": ["r²SCAN relaxation in a fixed cell for the elastic constants, 6 runs (12 atoms, 120 k-points, 6 steps): 11 to 18 s each on 16 vCPUs (AMD EPYC), summing to 87 s.", "r²SCAN relaxation in a fixed cell for the elastic constants (12 atoms, 120 k-points, 2 steps): 19 s on 4 vCPUs (AMD EPYC).", "Together these used 24 vCPU-minutes."]}}